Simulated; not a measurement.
{"material": "amorphous SiO₂/largely crystalline HfO₂ with an oxide layer of Po, at 10.9×10¹⁴ cations/cm²", "family": "thinner and thicker dipole layers between amorphous silica and largely crystalline hafnia", "design": {"dopant": "Po", "codopant": null, "share": 50, "cations": 12}, "added_cations_1e14_per_cm2": {"Po": 10.88}, "method": "Learned potentials made this structure. NEP89 quenched the two films, and PET-MAD relaxed them, and then, with every mass set to 25 u, melted the middle of the stack at 5000 K, held it at 3200 K for 4.5 ps, cooled it to 1400 K in 9 ps and then to 100 K, and relaxed it. r²SCAN at 500 eV (PAW, Γ point, dipole correction) then relaxed it for up to 12 steps, towards 0.12 eV/Å. Atoms tagged 0 stayed where the potentials put them, and those tagged 2 moved as one body. The undoped stacks' and crystalline oxides' values were calculated beforehand in the DFT code, with the same PAW files. A threshold shift is the vacuum step of a blank, which is the same stack with a layer of HfO₂, less this stack's. The blank's layer has as many cations as this one. What HSE06 adds to the blank is taken from a blank with eight. No cell was tested for whether bonds still join the silica to the hafnia.", "check_against_measurements": "At this dose the method failed its check. With La, Al and Y, mean shifts from the blank were 0.37 V off, where predicting no shift gives 0.29, though the three came out in the measured order. From the stack with no layer, which wasn't the check's zero, they were 0.20 V off. The measured values were interpolated or scaled from other doses, and the other elements and quantities are unchecked at this one. No measured shift was compared for Po.", "limits": "There is no silicon channel, gate metal or fixed charge, and the layer was put at the interface by hand. The potentials have no explicit long-range electrostatics. PET-MAD's energies favour large dipoles more than r²SCAN's do, so it probably exaggerates differences between layers. The slab's free faces can set its gap. The melt's height is fixed by an assumed volume for each oxide, which the added thickness mostly repeats.", "note": "This is one small glass. Its step scatters from glass to glass by 0.6 to 1.2 V, depending on the layer, so only the mean of many is a prediction. A state's shares are as the DFT code divides it among the atoms, and another division would give other shares.", "zero_of_the_shifts": "The blank only adds HfO₂ to HfO₂, which should shift nothing, yet its vacuum step lies 0.41 ± 0.05 V from that of the stack with no layer, for an unknown cause. So the zero of these shifts is unsure by about that much, and those from the blank were mostly more negative than the measured ones.", "threshold_shift_of_all_cells_V": {"mean": -0.994, "standard_error": 0.062, "cells": 125, "mean_from_the_stack_with_no_layer": -0.578}, "r2SCAN": {"vacuum_step_hafnia_less_silica_eV": -0.085, "slab_gap_eV": 2.982, "highest_filled_state_shares": {"O": 0.96, "Si": 0.0, "Hf": 0.04, "Po": 0.0}, "lowest_empty_state_shares": {"O": 0.47, "Si": 0.01, "Hf": 0.04, "Po": 0.47}, "threshold_shift_V": -1.601, "largest_force_left_eV_per_angstrom": 0.167, "dopants": {"Po": {"effective_coordination_number": 3.63, "oxygen_bond_angstrom": 2.081, "share_of_its_oxygens_on_Si": 0.18, "share_of_its_oxygens_on_Hf": 0.71}}, "Si_O_Si_bridges": 43, "oxygens_on_one_Si": 10, "O_O_bonds": 0}, "structure_from_the_learned_potentials": {"cell_angstrom": [10.5, 10.5, 31.0], "elements": "O O O O O Si O Si O O O O Si O Si O Si O Si O O O O Si O Si Si Si O Si O O O Si O Si Si O Si Si O O Si O O Si O Si O O O O O O O Si Si O O O O Si O O O O O O Si O O Si O Hf O O O O Hf Hf O O Hf O O Hf O O Hf O Hf O O O O O Hf O Hf O O O O O O O Hf O O O Hf Hf Hf O O Hf O Hf Hf O O O Hf Hf Hf O O O O O O Hf Hf Hf O O Hf O O O O O O Hf O Po O Po O O O O O O Po Po O O Po Po O Po O O O Po Po Po Po O O O O O O O Po O O O", "tags": "000101110101011001100000000101101110000000101101110011000101111110111101122221211211221121212222121122221221211221121212221111222112111211111212111111111111111111111111111111111111", "positions_angstrom": [[1.98, 3.914, 7.834], [7.871, 2.614, 7.952], [5.545, 5.747, 6.456], [5.068, 7.921, 10.248], [4.013, 0.08, 5.876], [2.638, 2.022, 11.344], [1.55, 3.679, 16.019], [0.427, 5.842, 11.348], [9.98, 6.447, 5.074], [9.62, 7.373, 13.932], [4.756, 4.007, 8.224], [5.564, 0.861, 14.213], [0.583, 4.335, 8.564], [0.494, 9.275, 15.505], [4.056, 8.663, 11.291], [0.914, 9.46, 8.813], [7.845, 2.907, 6.337], [1.876, 2.764, 12.514], [2.108, 10.414, 9.422], [8.814, 4.104, 5.816], [8.344, 1.584, 5.501], [6.611, 7.559, 8.133], [1.002, 4.284, 5.42], [5.262, 9.753, 6.492], [1.362, 9.98, 6.3], [8.335, 0.04, 6.024], [10.143, 5.045, 5.914], [6.824, 0.812, 10.195], [5.351, 8.254, 5.868], [5.537, 4.517, 12.066], [8.525, 10.431, 15.944], [2.798, 0.661, 8.127], [8.518, 2.944, 12.845], [8.463, 9.611, 20.051], [0.665, 6.541, 18.38], [9.176, 7.733, 5.712], [5.084, 4.227, 6.654], [10.095, 8.07, 7.009], [2.203, 3.553, 6.246], [0.196, 9.522, 7.365], [6.27, 3.27, 6.086], [4.989, 9.603, 8.079], [5.171, 0.556, 12.694], [9.394, 0.018, 7.279], [8.353, 1.332, 10.041], [4.864, 3.053, 9.541], [2.123, 1.965, 5.941], [3.166, 6.212, 12.703], [6.894, 9.729, 9.796], [5.754, 3.816, 10.631], [6.756, 10.362, 6.363], [8.835, 9.25, 5.095], [3.136, 7.79, 12.293], [1.628, 1.021, 10.501], [10.26, 2.956, 8.736], [2.582, 0.539, 6.528], [6.294, 7.138, 6.586], [3.11, 9.489, 10.288], [7.734, 7.048, 5.905], [5.052, 3.526, 13.22], [8.43, 3.91, 10.306], [8.386, 4.222, 11.905], [4.443, 5.692, 11.846], [9.494, 9.902, 12.835], [3.385, 2.871, 10.165], [10.331, 5.324, 7.517], [5.674, 1.62, 9.354], [0.745, 5.139, 9.937], [8.761, 2.704, 9.285], [6.479, 0.961, 11.782], [3.7, 4.014, 5.838], [5.885, 8.674, 9.069], [5.486, 4.59, 21.462], [1.772, 7.407, 24.398], [5.269, 0.724, 25.926], [0.021, 1.038, 24.1], [5.268, 3.531, 25.864], [0.153, 3.102, 20.258], [8.772, 2.157, 24.393], [9.048, 8.473, 15.59], [8.737, 7.418, 22.368], [1.769, 0.724, 25.921], [4.913, 0.684, 19.526], [8.608, 0.26, 18.932], [5.273, 8.784, 25.872], [5.272, 7.408, 24.402], [7.21, 8.255, 14.731], [1.482, 0.67, 19.608], [3.522, 10.073, 25.497], [1.942, 2.128, 22.275], [0.023, 10.075, 25.496], [3.852, 6.997, 20.584], [3.521, 1.039, 24.106], [8.772, 5.972, 25.923], [5.266, 5.971, 25.926], [7.025, 8.816, 23.921], [3.377, 8.752, 21.545], [0.021, 6.291, 24.104], [6.98, 2.92, 21.401], [5.356, 7.973, 22.313], [1.77, 5.971, 25.919], [3.521, 6.291, 24.103], [1.768, 3.531, 25.858], [7.02, 6.292, 24.11], [10.291, 1.516, 14.385], [3.514, 3.561, 23.908], [0.018, 4.82, 25.488], [3.844, 2.368, 19.988], [0.021, 8.811, 23.918], [8.808, 2.503, 22.267], [10.172, 4.258, 21.737], [3.517, 4.821, 25.49], [5.27, 2.157, 24.397], [7.368, 4.968, 16.958], [4.648, 10.345, 21.671], [7.022, 10.074, 25.502], [0.041, 6.076, 20.954], [1.77, 2.156, 24.39], [6.537, 9.749, 22.018], [1.774, 8.782, 25.867], [8.77, 3.533, 25.862], [0.016, 3.562, 23.905], [8.832, 1.395, 17.339], [4.25, 7.426, 18.535], [0.005, 8.091, 21.724], [1.733, 8.198, 20.028], [7.019, 3.565, 23.911], [7.021, 1.042, 24.112], [8.773, 8.783, 25.875], [2.12, 4.626, 21.488], [1.443, 9.822, 21.901], [7.019, 4.822, 25.495], [2.049, 6.095, 20.16], [3.622, 3.339, 21.726], [7.016, 8.85, 20.236], [8.776, 0.725, 25.923], [4.585, 0.911, 16.171], [3.246, 0.962, 17.732], [1.858, 7.381, 22.326], [6.626, 0.993, 20.679], [6.896, 3.277, 19.312], [3.53, 8.815, 23.916], [8.184, 4.72, 21.281], [8.772, 7.41, 24.403], [1.733, 5.649, 12.25], [1.19, 0.068, 14.087], [8.13, 2.466, 15.626], [8.87, 8.091, 12.274], [2.703, 1.153, 14.989], [9.671, 5.185, 12.137], [3.299, 5.606, 18.638], [0.284, 1.145, 17.269], [5.848, 0.929, 17.727], [2.743, 8.107, 17.417], [0.956, 8.604, 18.172], [0.436, 1.028, 21.341], [4.502, 2.99, 15.991], [5.287, 2.326, 22.381], [1.73, 2.23, 18.256], [5.794, 4.41, 18.042], [3.394, 5.824, 14.255], [5.245, 7.748, 15.028], [8.716, 10.073, 21.62], [5.346, 6.944, 16.853], [6.193, 6.198, 19.163], [3.22, 3.486, 14.457], [10.107, 3.94, 15.461], [9.088, 5.849, 18.057], [8.209, 1.217, 14.012], [7.064, 5.109, 12.306], [9.661, 3.512, 17.422], [0.006, 7.42, 11.173], [4.575, 9.419, 15.831], [9.719, 8.589, 19.866], [9.764, 5.899, 16.124], [4.996, 9.45, 12.371], [6.688, 6.265, 21.233], [4.214, 9.282, 19.464], [8.814, 7.836, 17.423], [3.816, 1.134, 12.064]]}, "structure_after_r2SCAN": {"cell_angstrom": [10.5, 10.5, 31.0], "elements": "O O O O O Si O Si O O O O Si O Si O Si O Si O O O O Si O Si Si Si O Si O O O Si O Si Si O Si Si O O Si O O Si O Si O O O O O O O Si Si O O O O Si O O O O O O Si O O Si O Hf O O O O Hf Hf O O Hf O O Hf O O Hf O Hf O O O O O Hf O Hf O O O O O O O Hf O O O Hf Hf Hf O O Hf O Hf Hf O O O Hf Hf Hf O O O O O O Hf Hf Hf O O Hf O O O O O O Hf O Po O Po O O O O O O Po Po O O Po Po O Po O O O Po Po Po Po O O O O O O O Po O O O", "tags": "000101110101011001100000000101101110000000101101110011000101111110111101122221211211221121212222121122221221211221121212221111222112111211111212111111111111111111111111111111111111", "positions_angstrom": [[1.98, 3.914, 7.834], [7.871, 2.614, 7.952], [5.545, 5.747, 6.456], [5.106, 7.978, 10.279], [4.013, 0.08, 5.876], [2.624, 2.054, 11.317], [1.554, 3.772, 15.782], [0.453, 5.865, 11.326], [9.98, 6.447, 5.074], [9.628, 7.278, 13.877], [4.756, 4.007, 8.224], [5.624, 0.994, 14.158], [0.583, 4.335, 8.564], [0.584, 9.345, 15.338], [4.064, 8.703, 11.306], [0.914, 9.46, 8.813], [7.845, 2.907, 6.337], [1.841, 2.765, 12.485], [2.104, 10.417, 9.417], [8.814, 4.104, 5.816], [8.344, 1.584, 5.501], [6.611, 7.559, 8.133], [1.002, 4.284, 5.42], [5.262, 9.753, 6.492], [1.362, 9.98, 6.3], [8.335, 0.04, 6.024], [10.143, 5.045, 5.914], [6.839, 0.827, 10.163], [5.351, 8.254, 5.868], [5.58, 4.592, 12.031], [8.561, 10.491, 15.81], [2.798, 0.661, 8.127], [8.428, 2.992, 12.766], [8.656, 9.705, 19.92], [0.882, 6.7, 18.249], [9.176, 7.733, 5.712], [5.084, 4.227, 6.654], [10.095, 8.07, 7.009], [2.203, 3.553, 6.246], [0.196, 9.522, 7.365], [6.27, 3.27, 6.086], [4.989, 9.603, 8.079], [5.177, 0.618, 12.669], [9.394, 0.018, 7.279], [8.364, 1.368, 10.048], [4.87, 3.066, 9.541], [2.123, 1.965, 5.941], [3.186, 6.241, 12.687], [6.935, 9.752, 9.744], [5.765, 3.838, 10.616], [6.756, 10.362, 6.363], [8.835, 9.25, 5.095], [3.147, 7.822, 12.302], [1.627, 1.027, 10.492], [10.26, 2.956, 8.736], [2.582, 0.539, 6.528], [6.294, 7.138, 6.586], [3.116, 9.506, 10.288], [7.734, 7.048, 5.905], [5.136, 3.631, 13.21], [8.424, 3.975, 10.242], [8.388, 4.278, 11.844], [4.46, 5.746, 11.806], [9.413, 9.812, 12.916], [3.384, 2.896, 10.148], [10.331, 5.324, 7.517], [5.675, 1.634, 9.341], [0.783, 5.142, 9.925], [8.762, 2.731, 9.277], [6.482, 0.955, 11.74], [3.7, 4.014, 5.838], [5.903, 8.692, 9.064], [5.64, 4.797, 21.435], [1.94, 7.568, 24.292], [5.438, 0.885, 25.82], [0.19, 1.198, 23.994], [5.436, 3.692, 25.758], [0.296, 3.25, 20.141], [8.941, 2.318, 24.287], [9.148, 8.567, 15.426], [8.878, 7.581, 22.243], [1.938, 0.885, 25.815], [5.132, 0.881, 19.526], [8.738, 0.364, 18.812], [5.441, 8.945, 25.766], [5.441, 7.569, 24.296], [7.279, 8.351, 14.515], [1.483, 0.772, 19.515], [3.691, 10.234, 25.391], [2.099, 2.306, 22.169], [0.191, 10.236, 25.39], [4.007, 7.219, 20.5], [3.689, 1.2, 24.0], [8.94, 6.133, 25.817], [5.435, 6.132, 25.82], [7.194, 8.977, 23.815], [3.52, 8.938, 21.485], [0.189, 6.452, 23.998], [7.165, 3.116, 21.379], [5.582, 8.089, 22.208], [1.938, 6.132, 25.813], [3.689, 6.452, 23.997], [1.936, 3.692, 25.752], [7.189, 6.453, 24.004], [10.27, 1.605, 14.312], [3.683, 3.722, 23.802], [0.187, 4.981, 25.382], [3.993, 2.508, 19.894], [0.189, 8.972, 23.812], [8.997, 2.603, 22.168], [10.382, 4.424, 21.623], [3.686, 4.982, 25.384], [5.438, 2.318, 24.291], [7.587, 5.14, 16.952], [4.865, 10.484, 21.621], [7.191, 10.235, 25.396], [0.221, 6.235, 20.82], [1.938, 2.317, 24.284], [6.746, 9.914, 21.947], [1.943, 8.943, 25.761], [8.938, 3.694, 25.756], [0.184, 3.723, 23.799], [8.92, 1.46, 17.203], [4.529, 7.632, 18.507], [0.17, 8.249, 21.594], [1.877, 8.389, 19.938], [7.188, 3.726, 23.805], [7.19, 1.203, 24.006], [8.941, 8.944, 25.769], [2.293, 4.781, 21.328], [1.598, 9.99, 21.818], [7.188, 4.983, 25.389], [2.249, 6.269, 20.041], [3.798, 3.508, 21.639], [7.194, 8.998, 20.162], [8.944, 0.886, 25.817], [4.67, 1.044, 16.181], [3.28, 0.992, 17.639], [2.019, 7.53, 22.21], [6.854, 1.15, 20.652], [6.999, 3.473, 19.316], [3.698, 8.976, 23.81], [8.389, 4.898, 21.258], [8.941, 7.571, 24.297], [1.759, 5.667, 12.231], [1.209, 0.228, 13.98], [8.069, 2.524, 15.551], [8.848, 8.025, 12.258], [2.757, 1.16, 14.892], [9.717, 5.163, 12.108], [3.588, 5.782, 18.577], [0.38, 1.141, 17.117], [5.98, 1.147, 17.681], [3.004, 8.237, 17.347], [1.219, 8.742, 18.051], [0.558, 1.187, 21.321], [4.456, 3.097, 15.97], [5.446, 2.475, 22.273], [1.753, 2.236, 18.151], [5.979, 4.626, 18.027], [3.424, 5.823, 14.224], [5.351, 7.884, 14.999], [9.009, 10.178, 21.468], [5.601, 7.095, 16.789], [6.384, 6.384, 19.126], [3.248, 3.555, 14.399], [10.09, 4.025, 15.363], [9.287, 6.046, 17.979], [8.159, 1.28, 13.965], [7.099, 5.23, 12.215], [9.761, 3.473, 17.289], [-0.004, 7.426, 11.147], [4.834, 9.57, 15.824], [9.853, 8.637, 19.685], [10.023, 5.939, 16.086], [4.964, 9.506, 12.41], [6.885, 6.457, 21.234], [4.399, 9.497, 19.393], [8.928, 7.927, 17.257], [3.826, 1.201, 12.043]]}, "run_times": ["melt and quench of 2 cells with the learned potential PET-MAD, 64 runs (180 atoms): 2,282 to 5,614 s each on 4 vCPUs (AMD EPYC, Intel Xeon).", "r²SCAN relaxation, 125 runs (180 atoms): 620 to 2,383 s each on 16 vCPUs (AMD EPYC, Intel Xeon).", "HSE06 single point, 4 runs (180 atoms): 995 to 1,113 s each on 16 vCPUs (AMD EPYC)."]}